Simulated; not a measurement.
{"formula": "Ba2TaWO6", "space_group": "Fm-3m", "property": "a calculation that gave no result", "of": {"calculation": "magnetocrystalline anisotropy", "settings": {"functional": "r2SCAN", "self-consistent": false}}, "method": {"name": "magnetocrystalline anisotropy, for the crystal as relaxed in r²SCAN+U (U = 3 eV on W)", "program": "dft"}, "notes": ["The remaining notes are on the crystal's structure and ground state.", "The gap in r²SCAN+U may be too narrow, but a U on Mo or W can also open a gap in a crystal that is really a metal.", "The magnetic orders were compared without spin–orbit coupling, which is strong on W, and can change which is lowest.", "r²SCAN+U can choose the wrong magnetic order, or give one to a crystal that really has none."], "caution": "The crystal's structure or ground state is in some doubt; see the notes after the results.", "structure": {"cell": {"a": 8.229}, "sites": [["Ba", "8c", 0.25, 0.25, 0.25], ["Ta", "4a", 0, 0, 0], ["W", "4b", 0.5, 0.5, 0.5], ["O", "24e", 0.2424, 0, 0]], "relaxed_in": "r²SCAN+U (U = 3 eV on W)", "starting_structure": "a calculated one from the Alexandria database"}, "ground_state": {"method": "r²SCAN+U", "program": "dft", "energy_above_hull_meV_per_atom": 33, "magnetic_order": "antiferromagnetic"}, "notes_on_the_results": {"notes": ["The anisotropy is not settled, since r²SCAN loses the gap that the crystal has in its ground state; and since the spins' response to spin–orbit coupling could not be solved in second variation. The finest k-mesh has 245 points, with a smearing of 0.1 eV.", "The remaining notes are on the crystal's structure and ground state.", "The lowest calculated mixture of competing phases rests on the fitted energy of W, with which that metal's compounds are usually off by 0.1 eV for each of its atoms, and seldom by over 0.3. Alloys and other metal-rich compounds of W are left out in r²SCAN+U, and one of them might lower the mixture."]}, "run_times": {"this_calculation": ["r²SCAN single point with force-theorem magnetic anisotropy, stopped by an error (20 atoms, 32 k-points, spin-polarised): 23 s on 16 vCPUs (AMD EPYC).", "r²SCAN single point (20 atoms, 32 k-points, spin-polarised): 36 s on 4 vCPUs (AMD EPYC).", "r²SCAN single point (20 atoms, 245 k-points, spin-polarised): 28 s on 16 vCPUs (AMD EPYC).", "pymatgen, Ewald sums of magnetic dipoles: 1 s on 4 vCPUs (AMD EPYC).", "Together these used 16 vCPU-minutes."]}}